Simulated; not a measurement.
{"formula": "Gd3Os", "space_group": "Pnma", "property": "Mössbauer parameters", "of": {"nucleus": "189Os"}, "method": {"name": "r²SCAN", "program": "dft", "known_error": "These runs use the DFT code's usual PAW data, as the ground state did."}, "notes": ["The parameters are for atoms at rest. Velocities are for the γ ray of 36.2 keV. The coupling is eQVzz, for the ground level's tabulated quadrupole moment Q of +860 mb (Stone, IAEA, INDC(NDS)-0833, 2021).", "The hyperfine field rests on the calculated magnetic order, leaves out its orbital and dipolar parts, which can be as large, and isn't given as a value. It has hardly been tested at this nucleus, and may be several times off.", "The isomer shift is against a source of ¹⁸⁹Ir, from the density at the nucleus by a straight line that is fitted to the measured shifts of 5 sites. So few sites, none of them in an alloy, make the known error itself unsure, and three of them are complex ions, which we calculated in salts of our own choice. We haven't compared this nucleus's calculated couplings with measured ones.", "Spin–orbit coupling is left out, which can move the gradients at and beside Gd and Os. In our tests it moved some heavy elements' by next to nothing, and Bi's in Bi₂Se₃ by over half.", "The gradients are those of the magnetic state, whose order, uneven filling of the orbitals or slight distortion can give a site a gradient or an asymmetry that the structure's symmetry forbids.", "The remaining notes are on the crystal's structure and ground state.", "r²SCAN can choose the wrong magnetic order in a metal."], "caution": "The crystal's structure or ground state is in some doubt; see the notes after the results.", "values": {"sites": {"Os": {"isomer_shift_mm_per_s": -2.4, "quadrupole_coupling_mm_per_s": 9.89, "Vzz_1e21_V_per_m2": 13.9, "asymmetry": 0.13, "Vzz_axis": "at 15° to its shortest bond (to Gd)", "contact_hyperfine_field_T": null}}}, "structure": {"cell": {"a": 7.406, "b": 9.199, "c": 6.417}, "sites": [["Gd", "4c", 0.0447, 0.25, 0.1308], ["Gd", "8d", 0.1744, 0.0638, 0.6693], ["Os", "4c", 0.3871, 0.25, 0.9619]], "relaxed_in": "r²SCAN", "starting_structure": "a calculated one from the Open Quantum Materials Database"}, "ground_state": {"method": "r²SCAN", "program": "dft", "energy_above_hull_meV_per_atom": 0, "magnetic_order": "antiferromagnetic", "kind_of_order_is_decided_in_this_method": false}, "notes_on_the_results": {"notes": ["At Os the calculation gives a contact hyperfine field of size 30.1 T.", "By Löwdin's projections in the DFT code, Os's d orbitals hold 7.25 electrons, and dxy + dx²−y² − (dxz + dyz)/2 − dz² is −0.02, with z along the axis of Vzz. These counts move charge from anions to cations, so they compare only between sites with like neighbours, and to about 0.03 electron. A positive imbalance makes Vzz more positive, but uneven p orbitals, which aren't counted, often outweigh it.", "The remaining notes are on the crystal's structure and ground state.", "The magnetic order is undecided, since the lowest states are too close to rank with confidence.", "A non-collinear magnetic order, of which none was calculated, is likely to be lower.", "In its magnetic order, a distortion strains the crystal by up to 0.4% and shifts atoms by up to 0.02 Å, which is averaged out in the structure that is given."]}, "run_times": {"this_property": ["r²SCAN single point with electric field gradients (16 atoms, 420 k-points, spin-polarised): 8.1 min on 16 vCPUs (Intel Xeon).", "r²SCAN single point with electric field gradients on a coarser k-mesh as a check (16 atoms, 200 k-points, spin-polarised): 8.8 min on 16 vCPUs (Intel Xeon).", "r²SCAN single point (16 atoms, 200 k-points, spin-polarised): 4.8 min on 16 vCPUs (AMD EPYC).", "Together these used 5.8 vCPU-hours."]}}